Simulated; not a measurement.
{"material": "amorphous Y₀.₆Er₀.₄O₁.₅ on SiGe", "family": "amorphous insulators on silicon, germanium and other cubic channels", "design": {"channel": "SiGe", "host": "Y", "guest": "Er", "share": 0.4, "nitrogen": 0}, "what": "one periodic stack of amorphous Y₀.₆Er₀.₄O₁.₅ and SiGe(001), with two interfaces", "formula": "Er18Y28Ge44O85Si44", "method": "A stack is periodic, with two abrupt interfaces on SiGe(001), and has no native oxide, interlayer, hydrogen or fixed charge. The insulator has just enough extra anions to take the electrons of the faces' cut bonds. The channel is an unstrained, ordered cell of eight atoms, and not a random alloy. The insulator was melted and quenched between the faces by the learned potential PET-MAD, with every mass set to 25 u, under restraints that keep the channel whole, its back bonds free of anions, the anions apart and the film unpolarised. Then r²SCAN relaxed it for up to about eight steps at one k-point, with the channel's inner planes held, and lined up the two sides by the potentials at their atoms. The insulator's edges are medians over 6 cells of the glass alone, which PET-MAD quenched and r²SCAN relaxed. They are from PBE0 with 1/ε∞ of exact exchange, in one snapshot of PET-MAD's zero-point and 300 K vibrations. The channel's edges are HSE06's at r²SCAN's lattice, with the valence edge raised as spin–orbit coupling raises r²SCAN's. The code is our DFT code, but for the channel's lattice and spin–orbit shift and the glass's ε∞, which are VASP's.", "check_against_measurements": {"summary": "This method failed its check, against internal photoemission from one group on 12 channels and photoemission from seven groups on silicon. Between channels, a change in the insulator's conduction edge over the channel's valence edge was 0.68 eV off (root mean square), where 0.5 was allowed and predicting no change gives 0.70. A change of insulator was 0.69 eV off for electrons, against 0.64, and 0.87 for holes, against 0.92. Without silica, both were about twice as far off as predicting no change. Against internal photoemission, the conduction edges of insulators other than silica lay 0.5 eV too low on silicon, on average, and 0.5 eV too high on germanium. Barriers for holes were 0.7 eV too high on average, and Al₂O₃'s and HfO₂'s on silicon 0.9 to 2.3 eV too high. Nine of the alloy channels weren't compared, SiGe among them. The channel's gap, which the barrier for electrons subtracts, is unchecked, as are the density, the permittivity and the bonds.", "properties": {}}, "known_limit": "Where our DFT code holds a lanthanide's 4f shell in the core, it uses pslibrary's PAW files with an added f projector. That projector was set by agreement with VASP, so a repeat in VASP isn't wholly independent.", "caveats": ["The potential feels no long-range field, and it sets where the ions near the interface end up, and so the interface's dipole. Melting eight pairs again in r²SCAN moved their mean barriers by up to 0.7 eV, and the standard errors leave that out.", "A stack has a gap if r²SCAN gives it over 0.3 eV at its one k-point. The others are averaged in, and the mean is unsound if they are the majority.", "The learned potential treated Er as Y. DFT has Er with its 4f shell in the core, so the edges leave out any 4f levels.", "By our own rule, a cell is partly crystallised if its cations' strongest Bragg peak is over half a perfect crystal's. Glassy ones have 0.15 to 0.4 of it, and some lie between.", "The hybrid's gaps of these glasses can miss those of real films by about 2 eV either way. Silica's is 9.9 eV against a measured 8.9 (Afanas'ev and Stesmans, 2000)."], "this_stack": {"electron_barrier_ev": 1.996, "hole_barrier_ev": 2.729, "r2scan_gap_at_one_k_point_ev": 1.127}, "mean_of_all_stacks": {"electron_barrier_ev": 1.859, "hole_barrier_ev": 2.867, "percent_with_a_gap": 100.0}, "partly_crystallised": false, "strongest_bragg_peak_of_the_cations": 0.234, "mean_atom_of_the_channel_faces": {"bonds_to_insulator_anions": 2.0, "bonds_to_insulator_cations": 0.0, "bonds_along_the_face": 0.0, "share_with_under_four_bonds": 0.0}, "largest_force_left_ev_angstrom": 0.472, "quench_ps": 13.8, "structure_from_learned_potential": {"lattice_angstrom": [[11.106, 0.0, 0.0], [0.0, 11.106, 0.0], [0.0, 0.0, 32.179]], "sites_fractional": [["Si", 0.0401, 0.0107, 0.4375], ["Ge", 0.2253, 0.2532, 0.44], ["Si", 0.0254, 0.5338, 0.4351], ["Ge", 0.2427, 0.7411, 0.4289], ["Si", 0.5266, 0.028, 0.434], ["Ge", 0.7428, 0.2439, 0.4235], ["Si", 0.5403, 0.5161, 0.4356], ["Ge", 0.7342, 0.7418, 0.4278], ["Si", 0.1205, 0.386, 0.3914], ["Ge", 0.3782, 0.1373, 0.3946], ["Si", 0.1268, 0.8797, 0.3873], ["Ge", 0.3926, 0.62, 0.3919], ["Si", 0.6212, 0.3816, 0.385], ["Ge", 0.8927, 0.1141, 0.3915], ["Si", 0.6134, 0.8802, 0.388], ["Ge", 0.8855, 0.6303, 0.3889], ["Si", 0.0046, 0.2522, 0.3473], ["Ge", 0.2544, 0.0086, 0.3471], ["Si", 0.0056, 0.754, 0.3449], ["Ge", 0.2523, 0.5019, 0.3474], ["Si", 0.4995, 0.2508, 0.3457], ["Ge", 0.7508, 0.001, 0.3467], ["Si", 0.5007, 0.7508, 0.3453], ["Ge", 0.7536, 0.5054, 0.3451], ["Si", 0.1223, 0.125, 0.302], ["Ge", 0.3778, 0.375, 0.302], ["Si", 0.1223, 0.625, 0.302], ["Ge", 0.3778, 0.875, 0.302], ["Si", 0.6223, 0.125, 0.302], ["Ge", 0.8778, 0.375, 0.302], ["Si", 0.6223, 0.625, 0.302], ["Ge", 0.8778, 0.875, 0.302], ["Si", 0.0027, 0.0, 0.2589], ["Ge", 0.2472, 0.25, 0.2589], ["Si", 0.0027, 0.5, 0.2589], ["Ge", 0.2472, 0.75, 0.2589], ["Si", 0.5027, 0.0, 0.2589], ["Ge", 0.7472, 0.25, 0.2589], ["Si", 0.5027, 0.5, 0.2589], ["Ge", 0.7472, 0.75, 0.2589], ["Si", 0.1223, 0.375, 0.2157], ["Ge", 0.3778, 0.125, 0.2157], ["Si", 0.1223, 0.875, 0.2157], ["Ge", 0.3778, 0.625, 0.2157], ["Si", 0.6223, 0.375, 0.2157], ["Ge", 0.8778, 0.125, 0.2157], ["Si", 0.6223, 0.875, 0.2157], ["Ge", 0.8778, 0.625, 0.2157], ["Si", 0.0027, 0.25, 0.1726], ["Ge", 0.2472, 0.0, 0.1726], ["Si", 0.0027, 0.75, 0.1726], ["Ge", 0.2472, 0.5, 0.1726], ["Si", 0.5027, 0.25, 0.1726], ["Ge", 0.7472, 0.0, 0.1726], ["Si", 0.5027, 0.75, 0.1726], ["Ge", 0.7472, 0.5, 0.1726], ["Si", 0.1223, 0.125, 0.1294], ["Ge", 0.3778, 0.375, 0.1294], ["Si", 0.1223, 0.625, 0.1294], ["Ge", 0.3778, 0.875, 0.1294], ["Si", 0.6223, 0.125, 0.1294], ["Ge", 0.8778, 0.375, 0.1294], ["Si", 0.6223, 0.625, 0.1294], ["Ge", 0.8778, 0.875, 0.1294], ["Si", 0.0078, 0.0001, 0.0862], ["Ge", 0.2452, 0.2487, 0.086], ["Si", 0.0053, 0.5007, 0.0875], ["Ge", 0.2418, 0.7551, 0.0838], ["Si", 0.5042, 0.0012, 0.0855], ["Ge", 0.7382, 0.2541, 0.086], ["Si", 0.5003, 0.506, 0.0855], ["Ge", 0.7425, 0.752, 0.0853], ["Si", 0.1189, 0.3752, 0.0435], ["Ge", 0.387, 0.1346, 0.0439], ["Si", 0.1263, 0.8893, 0.0371], ["Ge", 0.3834, 0.6393, 0.0417], ["Si", 0.6117, 0.3793, 0.0407], ["Ge", 0.8791, 0.1285, 0.0483], ["Si", 0.6134, 0.8732, 0.0396], ["Ge", 0.8891, 0.6334, 0.0466], ["Si", 0.9677, 0.2698, 0.0031], ["Ge", 0.2759, 0.0136, 0.9942], ["Si", 0.9829, 0.7736, 0.9994], ["Ge", 0.2667, 0.4909, 0.0034], ["Si", 0.4765, 0.2716, 0.9949], ["Ge", 0.7705, 0.9883, 0.0051], ["Si", 0.469, 0.7791, 0.9919], ["Ge", 0.7665, 0.4959, 0.0064], ["O", 0.684, 0.3917, 0.8714], ["O", 0.5285, 0.2077, 0.9547], ["Er", 0.4841, 0.7535, 0.8825], ["O", 0.8842, 0.5909, 0.8854], ["Er", 0.3762, 0.9031, 0.5278], ["Er", 0.1888, 0.304, 0.9385], ["O", 0.8937, 0.4503, 0.5635], ["O", 0.8666, 0.3695, 0.9868], ["O", 0.1442, 0.7188, 0.8534], ["O", 0.2238, 0.3074, 0.4914], ["Y", 0.6183, 0.6795, 0.5989], ["Y", 0.474, 0.4067, 0.8522], ["O", 0.0117, 0.0191, 0.617], ["Y", 0.3017, 0.0853, 0.8735], ["Y", 0.0246, 0.0812, 0.7373], ["O", 0.1509, 0.1145, 0.6841], ["Y", 0.4059, 0.7124, 0.6923], ["Y", 0.0703, 0.9053, 0.8444], ["O", 0.661, 0.7132, 0.8462], ["Er", 0.7772, 0.5496, 0.8264], ["O", 0.4369, 0.9507, 0.8888], ["Y", 0.6498, 0.1815, 0.5147], ["Y", 0.4541, 0.4058, 0.5411], ["O", 0.4412, 0.2055, 0.8352], ["Y", 0.0632, 0.296, 0.8458], ["Y", 0.9165, 0.0825, 0.9112], ["O", 0.7089, 0.0804, 0.8654], ["O", 0.6317, 0.1314, 0.4441], ["O", 0.4604, 0.2084, 0.5406], ["Er", 0.7503, 0.2112, 0.6942], ["Er", 0.285, 0.1802, 0.5704], ["O", 0.2444, 0.2827, 0.8767], ["O", 0.5478, 0.857, 0.5569], ["O", 0.4136, 0.7599, 0.8144], ["O", 0.7909, 0.0629, 0.536], ["O", 0.4902, 0.4616, 0.478], ["O", 0.0662, 0.7163, 0.6302], ["Y", 0.7697, 0.5833, 0.7002], ["Er", 0.7327, 0.247, 0.8276], ["O", 0.2024, 0.5129, 0.9545], ["O", 0.7485, 0.6562, 0.546], ["O", 0.9709, 0.5525, 0.7128], ["Er", 0.3179, 0.2306, 0.7809], ["O", 0.7723, 0.5791, 0.6301], ["Y", 0.5505, 0.9524, 0.6216], ["O", 0.3366, 0.2689, 0.6289], ["O", 0.0169, 0.875, 0.7127], ["O", 0.603, 0.4911, 0.8026], ["O", 0.0165, 0.2036, 0.9617], ["O", 0.2585, 0.1013, 0.9489], ["O", 0.0414, 0.4073, 0.9048], ["O", 0.9452, 0.2505, 0.7099], ["O", 0.7497, 0.5577, 0.9566], ["O", 0.551, 0.5865, 0.7201], ["O", 0.3013, 0.5643, 0.6601], ["Y", 0.9952, 0.0476, 0.5471], ["Y", 0.319, 0.879, 0.7707], ["Er", 0.1894, 0.9068, 0.6187], ["O", 0.7893, 0.7681, 0.6897], ["Y", 0.7498, 0.9007, 0.845], ["O", 0.1194, 0.6422, 0.4517], ["Y", 0.0226, 0.2066, 0.6404], ["O", 0.3761, 0.42, 0.7916], ["Er", 0.8465, 0.8425, 0.7494], ["O", 0.7587, 0.0643, 0.9574], ["O", 0.66, 0.3617, 0.5452], ["O", 0.0873, 0.0807, 0.8783], ["O", 0.2566, 0.8348, 0.6758], ["O", 0.3606, 0.3605, 0.983], ["O", 0.9374, 0.9523, 0.7977], ["Er", 0.5796, 0.7107, 0.7795], ["O", 0.6568, 0.602, 0.4491], ["O", 0.0816, 0.6041, 0.549], ["Y", 0.2268, 0.6092, 0.5982], ["O", 0.7644, 0.3043, 0.4738], ["O", 0.8853, 0.2437, 0.8753], ["O", 0.3587, 0.023, 0.6132], ["O", 0.9675, 0.4753, 0.4767], ["Er", 0.5758, 0.0245, 0.742], ["O", 0.8663, 0.8609, 0.9861], ["Y", 0.5883, 0.044, 0.9175], ["O", 0.2334, 0.993, 0.8167], ["Y", 0.8406, 0.4097, 0.9143], ["O", 0.1126, 0.2242, 0.779], ["O", 0.3794, 0.8918, 0.9813], ["O", 0.1253, 0.126, 0.4461], ["Y", 0.0876, 0.4059, 0.5334], ["O", 0.7818, 0.8143, 0.4717], ["O", 0.2601, 0.7782, 0.5677], ["Er", 0.9183, 0.6477, 0.5864], ["O", 0.9077, 0.8862, 0.8875], ["O", 0.0803, 0.2327, 0.5726], ["O", 0.6787, 0.8991, 0.7817], ["O", 0.278, 0.804, 0.4781], ["O", 0.4863, 0.8427, 0.7361], ["O", 0.5054, 0.778, 0.6408], ["Y", 0.0091, 0.4013, 0.7551], ["O", 0.268, 0.4397, 0.5646], ["Er", 0.35, 0.131, 0.6785], ["Y", 0.7364, 0.3943, 0.6078], ["Y", 0.4298, 0.4164, 0.6556], ["O", 0.382, 0.0669, 0.746], ["O", 0.1984, 0.005, 0.5473], ["O", 0.7356, 0.867, 0.6086], ["Y", 0.265, 0.5958, 0.8123], ["O", 0.6622, 0.8615, 0.909], ["O", 0.9528, 0.8371, 0.5545], ["O", 0.5055, 0.707, 0.9517], ["O", 0.3836, 0.5692, 0.869], ["Y", 0.7513, 0.8647, 0.535], ["O", 0.568, 0.0797, 0.676], ["O", 0.8288, 0.2356, 0.6315], ["O", 0.0082, 0.7096, 0.9553], ["O", 0.0161, 0.9471, 0.4815], ["O", 0.1096, 0.4667, 0.8106], ["O", 0.8665, 0.3772, 0.8003], ["Y", 0.8043, 0.7369, 0.9258], ["O", 0.489, 0.9879, 0.4797], ["O", 0.7829, 0.659, 0.7688], ["O", 0.5256, 0.4989, 0.5995], ["O", 0.3945, 0.3033, 0.7141], ["O", 0.2456, 0.6985, 0.7501], ["O", 0.8232, 0.0248, 0.7085], ["Er", 0.1071, 0.7053, 0.699], ["Y", 0.0876, 0.6001, 0.9034], ["Er", 0.1045, 0.7772, 0.5158], ["O", 0.6516, 0.385, 0.6796], ["Er", 0.8747, 0.908, 0.654], ["O", 0.653, 0.218, 0.7593], ["Y", 0.5434, 0.4, 0.7474], ["Er", 0.7786, 0.4841, 0.5076]]}, "structure_after_r2scan": {"lattice_angstrom": [[11.106, 0.0, 0.0], [0.0, 11.106, 0.0], [0.0, 0.0, 32.179]], "sites_fractional": [["Si", 0.0416, 0.0108, 0.4373], ["Ge", 0.2275, 0.2516, 0.4414], ["Si", 0.0256, 0.5356, 0.4353], ["Ge", 0.2444, 0.7425, 0.43], ["Si", 0.5271, 0.0256, 0.435], ["Ge", 0.7422, 0.2414, 0.4238], ["Si", 0.5428, 0.5153, 0.4345], ["Ge", 0.7349, 0.7397, 0.427], ["Si", 0.1225, 0.3855, 0.3931], ["Ge", 0.3793, 0.1358, 0.3957], ["Si", 0.1294, 0.8789, 0.3878], ["Ge", 0.3927, 0.622, 0.3927], ["Si", 0.6229, 0.3784, 0.385], ["Ge", 0.892, 0.1132, 0.3924], ["Si", 0.6142, 0.878, 0.3885], ["Ge", 0.8859, 0.6313, 0.3888], ["Si", 0.0047, 0.2518, 0.3477], ["Ge", 0.2551, 0.0083, 0.3469], ["Si", 0.0066, 0.7547, 0.3448], ["Ge", 0.2526, 0.5014, 0.3477], ["Si", 0.4987, 0.2504, 0.3456], ["Ge", 0.7502, 1.0, 0.3467], ["Si", 0.5002, 0.7517, 0.3451], ["Ge", 0.7538, 0.5046, 0.3449], ["Si", 0.1223, 0.125, 0.302], ["Ge", 0.3778, 0.375, 0.302], ["Si", 0.1223, 0.625, 0.302], ["Ge", 0.3778, 0.875, 0.302], ["Si", 0.6223, 0.125, 0.302], ["Ge", 0.8778, 0.375, 0.302], ["Si", 0.6223, 0.625, 0.302], ["Ge", 0.8778, 0.875, 0.302], ["Si", 0.0027, 0.0, 0.2589], ["Ge", 0.2472, 0.25, 0.2589], ["Si", 0.0027, 0.5, 0.2589], ["Ge", 0.2472, 0.75, 0.2589], ["Si", 0.5027, 0.0, 0.2589], ["Ge", 0.7472, 0.25, 0.2589], ["Si", 0.5027, 0.5, 0.2589], ["Ge", 0.7472, 0.75, 0.2589], ["Si", 0.1223, 0.375, 0.2157], ["Ge", 0.3778, 0.125, 0.2157], ["Si", 0.1223, 0.875, 0.2157], ["Ge", 0.3778, 0.625, 0.2157], ["Si", 0.6223, 0.375, 0.2157], ["Ge", 0.8778, 0.125, 0.2157], ["Si", 0.6223, 0.875, 0.2157], ["Ge", 0.8778, 0.625, 0.2157], ["Si", 0.0027, 0.25, 0.1726], ["Ge", 0.2472, 0.0, 0.1726], ["Si", 0.0027, 0.75, 0.1726], ["Ge", 0.2472, 0.5, 0.1726], ["Si", 0.5027, 0.25, 0.1726], ["Ge", 0.7472, 0.0, 0.1726], ["Si", 0.5027, 0.75, 0.1726], ["Ge", 0.7472, 0.5, 0.1726], ["Si", 0.1223, 0.125, 0.1294], ["Ge", 0.3778, 0.375, 0.1294], ["Si", 0.1223, 0.625, 0.1294], ["Ge", 0.3778, 0.875, 0.1294], ["Si", 0.6223, 0.125, 0.1294], ["Ge", 0.8778, 0.375, 0.1294], ["Si", 0.6223, 0.625, 0.1294], ["Ge", 0.8778, 0.875, 0.1294], ["Si", 0.0067, 0.9989, 0.0858], ["Ge", 0.2466, 0.247, 0.086], ["Si", 0.0054, 0.4988, 0.0867], ["Ge", 0.2432, 0.7514, 0.0831], ["Si", 0.5059, 0.9979, 0.0856], ["Ge", 0.7402, 0.2514, 0.0852], ["Si", 0.5023, 0.5024, 0.0845], ["Ge", 0.7435, 0.7502, 0.0848], ["Si", 0.1181, 0.369, 0.0422], ["Ge", 0.3861, 0.1281, 0.0443], ["Si", 0.1216, 0.8825, 0.0366], ["Ge", 0.3823, 0.6313, 0.0398], ["Si", 0.6121, 0.3726, 0.0387], ["Ge", 0.8768, 0.1223, 0.0458], ["Si", 0.6128, 0.869, 0.0381], ["Ge", 0.8849, 0.6272, 0.0447], ["Si", 0.969, 0.2618, 0.0009], ["Ge", 0.2733, 0.0047, 0.9961], ["Si", 0.978, 0.766, 0.9978], ["Ge", 0.2683, 0.4783, 0.0014], ["Si", 0.476, 0.2585, 0.994], ["Ge", 0.7686, 0.981, 0.0017], ["Si", 0.4677, 0.7731, 0.9907], ["Ge", 0.7663, 0.4875, 0.0032], ["O", 0.7033, 0.3746, 0.8644], ["O", 0.5287, 0.1911, 0.9543], ["Er", 0.4977, 0.7412, 0.8793], ["O", 0.8902, 0.5748, 0.8818], ["Er", 0.3772, 0.9038, 0.5293], ["Er", 0.189, 0.2928, 0.9365], ["O", 0.8978, 0.4489, 0.562], ["O", 0.8685, 0.3618, 0.9848], ["O", 0.1595, 0.6983, 0.851], ["O", 0.2312, 0.3013, 0.4946], ["Y", 0.6202, 0.6616, 0.5994], ["Y", 0.5006, 0.3917, 0.8454], ["O", 0.0242, 0.0127, 0.6132], ["Y", 0.2934, 0.0577, 0.8784], ["Y", 0.0526, 0.0564, 0.7353], ["O", 0.1747, 0.064, 0.6797], ["Y", 0.4104, 0.6916, 0.6917], ["Y", 0.073, 0.8794, 0.8415], ["O", 0.6723, 0.695, 0.8425], ["Er", 0.7874, 0.5367, 0.8215], ["O", 0.4384, 0.9301, 0.8882], ["Y", 0.6474, 0.1803, 0.5155], ["Y", 0.4599, 0.4114, 0.541], ["O", 0.4473, 0.1874, 0.8413], ["Y", 0.0692, 0.2993, 0.8411], ["Y", 0.9213, 0.0613, 0.9083], ["O", 0.7221, 0.0694, 0.8608], ["O", 0.6326, 0.1286, 0.4447], ["O", 0.4605, 0.2177, 0.5428], ["Er", 0.7851, 0.1913, 0.6937], ["Er", 0.2727, 0.1922, 0.5619], ["O", 0.2312, 0.2499, 0.8752], ["O", 0.5473, 0.8501, 0.5574], ["O", 0.4298, 0.7482, 0.812], ["O", 0.7851, 0.0576, 0.5367], ["O", 0.4932, 0.4614, 0.4772], ["O", 0.0343, 0.7196, 0.6316], ["Y", 0.7909, 0.5687, 0.6994], ["Er", 0.7583, 0.231, 0.8228], ["O", 0.2087, 0.4994, 0.9514], ["O", 0.7437, 0.6471, 0.5435], ["O", 0.9888, 0.5346, 0.7105], ["Er", 0.328, 0.2049, 0.7883], ["O", 0.7767, 0.5681, 0.628], ["Y", 0.5653, 0.9359, 0.6229], ["O", 0.268, 0.2402, 0.6289], ["O", 0.052, 0.8542, 0.7245], ["O", 0.6207, 0.4754, 0.795], ["O", 0.0169, 0.1996, 0.9583], ["O", 0.2587, 0.0948, 0.951], ["O", 0.0492, 0.3998, 0.9019], ["O", 0.9793, 0.2297, 0.7062], ["O", 0.7515, 0.542, 0.9521], ["O", 0.5638, 0.5801, 0.7179], ["O", 0.2697, 0.5494, 0.6638], ["Y", 0.9902, 0.0466, 0.5461], ["Y", 0.3285, 0.8659, 0.7715], ["Er", 0.2082, 0.9288, 0.6194], ["O", 0.8244, 0.7537, 0.6874], ["Y", 0.758, 0.889, 0.8391], ["O", 0.1194, 0.644, 0.4524], ["Y", 0.0524, 0.194, 0.6393], ["O", 0.3945, 0.388, 0.7864], ["Er", 0.8604, 0.8373, 0.7454], ["O", 0.7587, 0.0514, 0.9528], ["O", 0.6645, 0.3613, 0.5466], ["O", 0.0967, 0.0206, 0.886], ["O", 0.2543, 0.7837, 0.6587], ["O", 0.3596, 0.3463, 0.9814], ["O", 0.9329, 0.9429, 0.7987], ["Er", 0.5932, 0.6996, 0.775], ["O", 0.6603, 0.599, 0.4481], ["O", 0.0835, 0.6082, 0.5509], ["Y", 0.2106, 0.6375, 0.6045], ["O", 0.763, 0.3016, 0.4742], ["O", 0.9037, 0.2247, 0.8713], ["O", 0.3819, 0.0158, 0.6161], ["O", 0.9682, 0.4785, 0.4776], ["Er", 0.5807, 0.0164, 0.7402], ["O", 0.8633, 0.8525, 0.9826], ["Y", 0.5905, 0.037, 0.9105], ["O", 0.2352, 0.9835, 0.8153], ["Y", 0.8498, 0.3951, 0.9111], ["O", 0.1291, 0.2089, 0.778], ["O", 0.3714, 0.8808, 0.9816], ["O", 0.123, 0.1284, 0.4476], ["Y", 0.0861, 0.4124, 0.5349], ["O", 0.7826, 0.8141, 0.4706], ["O", 0.2498, 0.7898, 0.5662], ["Er", 0.9107, 0.6457, 0.5832], ["O", 0.9083, 0.8589, 0.8831], ["O", 0.0735, 0.2318, 0.5664], ["O", 0.6855, 0.8839, 0.7751], ["O", 0.2798, 0.8045, 0.4796], ["O", 0.4857, 0.8333, 0.7322], ["O", 0.5138, 0.7624, 0.6413], ["Y", 0.0305, 0.3835, 0.7503], ["O", 0.2752, 0.4374, 0.5725], ["Er", 0.3655, 0.1232, 0.6765], ["Y", 0.7529, 0.3803, 0.6098], ["Y", 0.371, 0.403, 0.6418], ["O", 0.3913, 0.0659, 0.7448], ["O", 0.21, 0.0149, 0.5476], ["O", 0.7475, 0.8427, 0.607], ["Y", 0.283, 0.5813, 0.8099], ["O", 0.6637, 0.8518, 0.9023], ["O", 0.9483, 0.8327, 0.552], ["O", 0.5063, 0.7071, 0.9492], ["O", 0.4082, 0.5515, 0.8633], ["Y", 0.7456, 0.8576, 0.5338], ["O", 0.5862, 0.0659, 0.6761], ["O", 0.852, 0.2252, 0.6308], ["O", 0.0076, 0.6991, 0.9543], ["O", 0.0206, 0.9461, 0.4816], ["O", 0.1305, 0.4558, 0.8047], ["O", 0.8897, 0.3642, 0.7976], ["Y", 0.8033, 0.7229, 0.9204], ["O", 0.4897, 0.9891, 0.4814], ["O", 0.7963, 0.6522, 0.7663], ["O", 0.519, 0.4874, 0.6028], ["O", 0.4199, 0.301, 0.6972], ["O", 0.2628, 0.6882, 0.7468], ["O", 0.8639, 0.0046, 0.7021], ["Er", 0.1136, 0.6884, 0.6989], ["Y", 0.0912, 0.5922, 0.9029], ["Er", 0.1058, 0.7771, 0.5163], ["O", 0.7136, 0.3759, 0.6865], ["Er", 0.8991, 0.8801, 0.6462], ["O", 0.6735, 0.1937, 0.7571], ["Y", 0.5603, 0.3856, 0.7375], ["Er", 0.7795, 0.4777, 0.5079]]}, "definitions": "The barrier for holes is the channel's valence edge less the insulator's, and that for electrons is the insulator's conduction edge less the channel's. By our own rule, the glass's valence edge passes over one filled level for every 20 anions, which in oxides usually puts it 0.2 to 0.7 eV under the highest, and with nitrogen can put it further. Its conduction edge passes over up to as many empty levels that are spread over fewer than ten atoms.", "run_times": ["r²SCAN and HSE06 on the channel's crystal in our DFT code (8 atoms): 40 s on 16 vCPUs (AMD EPYC).", "melt, quench and vibrations of the glass with PET-MAD, 6 runs (100 atoms): 2,174 to 2,250 s each on 4 vCPUs (AMD EPYC).", "r²SCAN relaxation of the glass in our DFT code, 6 runs (100 atoms): 109 to 441 s each on 16 vCPUs (AMD EPYC, Intel Xeon).", "levels of the glass in our DFT code, once with HSE06 and twice with dielectric-dependent PBE0, 6 runs (100 atoms): 219 to 550 s each on 16 vCPUs (AMD EPYC, Intel Xeon).", "melt and quench of the insulator on the channel with PET-MAD, 10 runs (219 atoms): 588 to 1,283 s each on 16 vCPUs (AMD EPYC, Intel Xeon).", "r²SCAN relaxation of the stack in our DFT code, 10 runs (219 atoms): 233 to 487 s each on 16 vCPUs (AMD EPYC, Intel Xeon)."]}